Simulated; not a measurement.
{"formula": "Co2Ni5Cu", "space_group": "Immm", "property": "relaxed structure and formation energy", "method": {"name": "r²SCAN", "program": "dft", "known_error": "On magnetic metals in our tests, it missed measured formation enthalpies by 0.08 eV per atom and volumes by 2% on average. Its competing phases and elements may have used any of our builds. Put on one zero, their energies agreed within 0.13 meV per atom in nine of ten, but about one magnetic run in fifty ended in another state."}, "notes": ["A learned potential took the relaxation's first steps, and DFT finished it. No distortion of lower symmetry was looked for, except any that an order of spins or orbitals brings, so the crystal may be unstable against one.", "The hull is built from a list of measured and predicted phases of these elements, in the same method. Most of those were relaxed by a learned potential and then loosely by DFT, which in a few left the potential's cell as it was.", "In our tests the cohesive energies of 22 transition metals missed by 0.4 eV per atom on average, and a compound carries its elements' errors in proportion.", "The states at the Fermi level are averaged over about 0.1 eV.", "A label such as Ni1 counts that element's sites, in the structure's order.", "The formation energy is relative to ferromagnetic fcc Co (lower in r²SCAN than its usual form), ferromagnetic fcc Ni and fcc Cu.", "Our list of phases has no other structure of this formula, so none was compared.", "r²SCAN puts the magnetic metals Cr, Fe and Co too low in energy beside many of their compounds, so one that has been made can seem unstable, most of all where that element is among its competing phases. In our tests, the formation energies of CoSb, Co₂P, Zr₂Co, HfCo₂, FeGe, FeSi and Cr₃Si lay about 0.1 to 0.2 eV per atom above measured ones, but those of Pt's alloys with Cr or Fe (CrPt₃, FePt, FePt₃ and Fe₃Pt) lay about as far below.", "r²SCAN can give a metal moments that are too large, or that the real one lacks, and can choose the wrong order."], "values": {"formation_energy_eV_per_atom": 0.096, "energy_above_hull_meV_per_atom": 109, "cohesive_energy_eV_per_atom": 4.48, "band_gap_eV": 0.0, "states_at_fermi_level_per_eV_per_atom": 0.87, "unenhanced_sommerfeld_coefficient_mJ_per_K2_per_mol_of_atoms": 2.05, "density_g_per_cm3": 9.1, "volume_Å3_per_atom": 10.83, "magnetic_order": "ferromagnetic", "kind_of_order_is_decided_in_this_method": true, "net_moment_μB_per_formula_unit": 7.13, "dimensions_of_bonding": 3, "is_polar": false, "nearest_neighbours_Å": {"Co–Ni": 2.32, "Cu–Cu": 2.43}, "neighbours": {"Co": "7 Ni (2 at 2.32, 1 at 2.36 and 4 at 2.46 Å), 2 Co at 2.43 Å and 2 Cu at 2.58 Å", "Ni1": "2 Co at 2.36 Å and 10 Ni (2 at 2.43 and 8 at 2.48 Å) [cuboctahedron]", "Ni2": "3 Co (1 at 2.32 and 2 at 2.46 Å), 7 Ni at 2.40 to 2.56 Å and 2 Cu at 2.67 Å [anticuboctahedron]", "Cu": "2 Cu at 2.43 Å, 4 Co at 2.58 Å and 8 Ni at 2.67 Å"}, "lowest_mixture_of_other_formulas": [{"formula": "CoNi8", "space_group": "I4/mmm", "share_of_atoms": 0.482, "formation_energy_eV_per_atom": -0.007, "structure_is_from": "Alexandria"}, {"formula": "CoNi", "space_group": "Pmma", "share_of_atoms": 0.393, "formation_energy_eV_per_atom": -0.024, "structure_is_from": "our own calculations"}, {"formula": "Cu", "share_of_atoms": 0.125}], "energy_above_that_mixture_meV_per_atom": 109}, "structure": {"cell": {"a": 2.428, "b": 7.699, "c": 9.272}, "sites": [["Co", "4i", 0, 0, 0.2549], ["Ni", "2a", 0, 0, 0], ["Ni", "8l", 0, 0.2667, 0.3708], ["Cu", "2d", 0.5, 0, 0.5]], "relaxed_in": "r²SCAN", "before_relaxation": {"source": "a calculated one from the Alexandria database", "space_group": "Immm", "cell": {"a": 2.451, "b": 7.786, "c": 9.377}, "sites": [["Co", "4i", 0, 0, 0.2554], ["Ni", "2a", 0, 0, 0], ["Ni", "8l", 0, 0.2687, 0.3695], ["Cu", "2d", 0.5, 0, 0.5]]}}, "run_times": {"relaxation_and_ground_state": ["The learned potential PET-OMat, first guess at the structure, which DFT may not use (8 atoms): 7 s on 4 vCPUs (Intel Xeon).", "r²SCAN single point, 9 runs (8 atoms): from 15 s (576 k-points, light settings) to 59 s (576 k-points, spin-polarised, light settings) on 4 vCPUs (Intel Xeon), summing to 5.3 min.", "r²SCAN single point, 14 runs (spin-polarised): from 10 s (16 atoms, 288 k-points, light settings) to 41 s (16 atoms, 520 k-points) on 16 vCPUs, summing to 4.6 min.", "r²SCAN relaxation, 5 runs (spin-polarised): from 12 s (8 atoms, 432 k-points, 6 steps) to 48 s (16 atoms, 224 k-points, 6 steps) on 16 vCPUs (AMD EPYC), summing to 1.9 min.", "r²SCAN single point (8 atoms, 576 k-points, spin-polarised, light settings): 93 s on 4 vCPUs (Intel Xeon).", "r²SCAN single point with band energies, 2 runs (8 atoms, 1,029 k-points, spin-polarised): 14 s (bands at 240 k-points) and 30 s (bands at 241 k-points) on 16 vCPUs.", "Together these used 2.4 vCPU-hours."]}}